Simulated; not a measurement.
{"material": "GaSe-type GaInS₂ (S–Ga–In–S from the bottom) on PtSe₂, antiparallel", "series": ["One layer on PtSe₂, antiparallel, on a common lattice: the upper layer changes", "GaSe-type GaInS₂ (S–Ga–In–S from the bottom) on one layer, antiparallel, on a common lattice: the lower layer changes"], "method": "Plane-wave PAW DFT in VASP, with static nuclei and a dipole correction, for a free-standing stack. It's relaxed in r²SCAN+rVV10 at 480 eV and 12×12 k-points, and again in each of rev-vdW-DF2, optB86b-vdW and LDA, on that method's own lattice. The layers are strained to one lattice, at which their tensions cancel, so there is no moiré. HSE06-D3(BJ) gives single points on the r²SCAN+rVV10 structures, at 350 eV and 9×9 k-points. Levels are generalised Kohn–Sham ones, on the mesh and the lines of symmetry, or for HSE06 on its mesh and at the main method's edges and valleys. Spin–orbit coupling is left out unless it's named, and starts with spin were tried in r²SCAN+rVV10. Each layer's type of structure is assumed, and it may never have been made in that form. The whole upper layer is shifted along the cell's long diagonal, and at each shift only its mean place in the plane is held. Each stacking keeps its symmetry, which in the hollows is threefold. Barriers and stresses are read from a Fourier series through those energies and slopes. Real bilayers switch by moving their walls, so the barrier gives no coercive field. The FFT grids are set by hand, so that compared runs share them, and VASP warns wherever one is under its accurate size.", "definitions": "In the eclipsed stacking the facing anions lie over each other, and the hollow ones are a third and two thirds of the cell's long diagonal from it. A stacking's letters are its planes' sites from the bottom, with capitals for the anions and a space between layers. Two layers are parallel if the sites run the same way from the first plane of each to its second. The binding energy is against the layers alone on the same lattice, per area of one interface, and a spacing is between the facing planes of atoms. The potential's step is the electrostatic potential in the vacuum above less that below, and so is positive where the dipole points up. An electron's vacuum level is that much higher below than above. The polarisation is the dipole per area, which is ε₀ times the step. The moved electrons are those that cross the middle of a gap as the layers are put together.", "known_errors": ["Against measurements, r²SCAN+rVV10's mean absolute error, as a share of their mean, is 16% for the steps of BN's and four dichalcogenides' parallel stacks of 2 to 6 layers (chiefly Wang et al., arXiv:2108.07659, and Cao et al., arXiv:2407.20303; 14 values, mostly too low; 18% in changes between like cases, with 13 of 16 the right way; mark met); 2.8% for a BN bilayer's steps up to 1.7 GPa (arXiv:2609.30491; 5 values, mostly too high; 13% in changes between like cases, with 10 of 10 the right way; mark met); 6% for the splittings at K between the layers of WSe₂ (2 values; 36% in changes between like cases, with 1 of 1 the right way; mark met); 7% for bilayers' shear modes (10 values, mostly too low; 29% in changes between like cases, with 4 of 4 the right way; mark met); 6% for their breathing modes (7 values, mostly too low; 48% in changes between like cases, with 5 of 5 the right way; mark met); 51% for a shear wall's width in WS₂ (Weston et al., arXiv:1911.12664, who don't define it; 1 value, too high; mark missed); 0.3% for hexagonal layers' lattice constants, against their bulk crystals' (11 values, mostly too high; 2.2% in changes between like cases, with 53 of 53 the right way; mark met); 1.6% for the distances between layers' middles, against their bulk crystals' (13 values, mostly too high; 3.4% in changes between like cases, with 67 of 67 the right way; mark met). The marks are our own, and were set beforehand.", "Barriers and binding energies weren't checked against measurements. In an early sample of these bilayers, the bridge's energy differs from the RPA's by 6% (40 cases, and 30% at worst) in r²SCAN+rVV10, and by 77% (40 cases, mostly above, and 124% at worst) in HSE06-D3(BJ). Neither the RPA nor HSE06-D3(BJ) has its own spacings, on which that energy depends steeply.", "The LDA has no long-range dispersion. Its binding energies in an early sample of bilayers differ from r²SCAN+rVV10's by 34% (144 cases, mostly below, and 50% at worst).", "In an early sample, Quantum ESPRESSO differs from VASP by 7% (47 cases, mostly below, and at worst −9.9 against +1.9 mV) in the step, and 11% (56 cases, mostly below, and 18% at worst) in the bridge's energy. Each such percentage is the sum of the differences' sizes over the sum of the values'. A later case can differ by more than the sample's worst.", "A Janus layer's own step differs between the codes through Quantum ESPRESSO's potentials, which were made for PBE. In one MoSSe layer its step is 11% under VASP's with PseudoDojo's and 5% over with SG15's, while harder potentials move VASP's by under 2%.", "Band edges and gaps weren't checked against measurements. These methods' gaps, HSE06's included, are usually under a free layer's quasiparticle gap."], "layers_from_the_bottom": [{"layer": "PtSe₂", "structure": "octahedral (T)", "r²SCAN+rVV10": {"own_lattice_constant_A": 3.687, "strain_percent": 0.3, "size_of_its_own_step_V": 0.0}}, {"layer": "GaSe-type GaInS₂ (S–Ga–In–S from the bottom)", "structure": "of GaSe's type", "r²SCAN+rVV10": {"own_lattice_constant_A": 3.709, "strain_percent": -0.31, "size_of_its_own_step_V": 0.418}}], "symmetry": "The two hollow stackings aren't related by symmetry, so they can differ in energy, and their dipoles needn't be opposite.", "lattice_constant_A": {"r²SCAN+rVV10": 3.698, "rev-vdW-DF2": 3.723, "optB86b-vdW": 3.717, "LDA": 3.669}, "binding_energy_in_the_lower_hollow_meV_per_A2": {"r²SCAN+rVV10": 16.73, "LDA": 11.16}, "stackings": {"first hollow": {"sites": "AbC AccA", "spacing_A": {"r²SCAN+rVV10": 3.108, "rev-vdW-DF2": 2.99, "optB86b-vdW": 2.996, "LDA": 2.828}, "potential's_step_mV": {"r²SCAN+rVV10": -277.1, "rev-vdW-DF2": -210.6, "optB86b-vdW": -227.1, "LDA": -198.3, "HSE06-D3(BJ)": -323.9}, "upward_force_left_on_the_upper_layer_eV_per_A_per_cell": {"HSE06-D3(BJ)": -0.107}, "electrons_moved_up_1e12_per_cm2": {"r²SCAN+rVV10": [-4.08]}, "shear_mode_of_rigid_layers_per_cm": {"r²SCAN+rVV10": 15.3, "rev-vdW-DF2": 16.2, "optB86b-vdW": 16.2, "LDA": 18.7}, "breathing_mode_of_rigid_layers_per_cm": {"r²SCAN+rVV10": 25.2, "rev-vdW-DF2": 25.5, "optB86b-vdW": 25.6, "LDA": 27.1}, "gap_eV": {"r²SCAN+rVV10": 1.511, "rev-vdW-DF2": 1.233, "rev-vdW-DF2 with spin–orbit coupling": 1.116, "optB86b-vdW": 1.258, "LDA": 1.202, "HSE06": 1.956}, "valence_and_conduction_edges_against_the_vacuum_above_eV": {"r²SCAN+rVV10": [-6.165, -4.654], "rev-vdW-DF2": [-5.989, -4.755], "rev-vdW-DF2 with spin–orbit coupling": [-5.871, -4.755], "optB86b-vdW": [-5.963, -4.705], "LDA": [-5.885, -4.684], "HSE06": [-6.438, -4.482]}, "their_places": {"r²SCAN+rVV10": ["0.24 of the way from Γ to K, with 74% and 26% on the layers from the bottom", "0.48 of the way from Γ to M, with 95% and 5% on the layers from the bottom"], "rev-vdW-DF2 with spin–orbit coupling": ["0.25 of the way from Γ to K, with 82% and 18% on the layers from the bottom", "0.48 of the way from Γ to M, with 92% and 8% on the layers from the bottom"], "HSE06": ["0.24 of the way from Γ to K, with 73% and 27% on the layers from the bottom", "0.44 of the way from Γ to M, with 96% and 4% on the layers from the bottom"]}}, "second hollow": {"sites": "AbC BaaB", "energy_over_the_first_hollow_meV_per_cell": {"r²SCAN+rVV10": -2.48, "optB86b-vdW": -1.94, "LDA": -1.24, "HSE06-D3(BJ)": 0.75}, "spacing_A": {"r²SCAN+rVV10": 3.106, "rev-vdW-DF2": 3.003, "optB86b-vdW": 3.008, "LDA": 2.861}, "potential's_step_mV": {"r²SCAN+rVV10": -358.5, "rev-vdW-DF2": -308.0, "optB86b-vdW": -322.0, "LDA": -331.4, "HSE06-D3(BJ)": -393.0}, "upward_force_left_on_the_upper_layer_eV_per_A_per_cell": {"HSE06-D3(BJ)": -0.099}, "electrons_moved_up_1e12_per_cm2": {"r²SCAN+rVV10": [-1.29]}, "shear_mode_of_rigid_layers_per_cm": {"r²SCAN+rVV10": 15.4, "rev-vdW-DF2": 15.8, "optB86b-vdW": 15.9, "LDA": 17.6}, "breathing_mode_of_rigid_layers_per_cm": {"r²SCAN+rVV10": 26.1, "rev-vdW-DF2": 26.7, "optB86b-vdW": 26.6, "LDA": 28.3}, "gap_eV": {"r²SCAN+rVV10": 1.498, "rev-vdW-DF2": 1.228, "rev-vdW-DF2 with spin–orbit coupling": 1.123, "optB86b-vdW": 1.254, "LDA": 1.18, "HSE06": 1.939}, "valence_and_conduction_edges_against_the_vacuum_above_eV": {"r²SCAN+rVV10": [-6.222, -4.724], "rev-vdW-DF2": [-6.064, -4.836], "rev-vdW-DF2 with spin–orbit coupling": [-5.957, -4.834], "optB86b-vdW": [-6.037, -4.784], "LDA": [-5.991, -4.811], "HSE06": [-6.481, -4.542]}, "their_places": {"r²SCAN+rVV10": ["0.21 of the way from Γ to K, with 72% and 28% on the layers from the bottom", "0.48 of the way from Γ to M, with 96% and 4% on the layers from the bottom"], "rev-vdW-DF2 with spin–orbit coupling": ["0.25 of the way from Γ to K, with 80% and 20% on the layers from the bottom", "0.48 of the way from Γ to M, with 94% and 6% on the layers from the bottom"], "HSE06": ["0.21 of the way from Γ to K, with 71% and 29% on the layers from the bottom", "0.44 of the way from Γ to M, with 97% and 3% on the layers from the bottom"]}}, "bridge": {"sites": "midway between the hollows", "energy_over_the_first_hollow_meV_per_cell": {"r²SCAN+rVV10": 16.9, "LDA": 22.05, "HSE06-D3(BJ)": 29.49}, "spacing_A": {"r²SCAN+rVV10": 3.239, "LDA": 3.014}, "potential's_step_mV": {"r²SCAN+rVV10": -319.7, "LDA": -264.4, "HSE06-D3(BJ)": -357.5}, "upward_force_left_on_the_upper_layer_eV_per_A_per_cell": {"HSE06-D3(BJ)": -0.097}}, "eclipsed": {"sites": "AbC CbbC", "energy_over_the_first_hollow_meV_per_cell": {"r²SCAN+rVV10": 80.7, "optB86b-vdW": 86.53, "LDA": 81.96, "HSE06-D3(BJ)": 137.06}, "spacing_A": {"r²SCAN+rVV10": 3.859, "rev-vdW-DF2": 3.756, "optB86b-vdW": 3.75, "LDA": 3.729}, "potential's_step_mV": {"r²SCAN+rVV10": -356.6, "rev-vdW-DF2": -280.0, "optB86b-vdW": -291.1, "LDA": -307.2, "HSE06-D3(BJ)": -381.0}, "upward_force_left_on_the_upper_layer_eV_per_A_per_cell": {"HSE06-D3(BJ)": -0.082}}}, "sliding_between_the_hollows": {"change_in_the_step_from_the_first_to_the_second_mV": {"r²SCAN+rVV10": -81.4, "rev-vdW-DF2": -97.4, "optB86b-vdW": -94.9, "LDA": -133.2, "HSE06-D3(BJ)": -69.2}, "half_the_change_in_polarisation_pC_per_m": {"r²SCAN+rVV10": 0.36, "rev-vdW-DF2": 0.431, "optB86b-vdW": 0.42, "LDA": 0.59, "HSE06-D3(BJ)": 0.306}, "methods_agree_on_that_change's_sign": "yes", "methods_agree_on_the_lower_hollow": "no", "barrier_from_the_lower_hollow_meV_per_cell": {"r²SCAN+rVV10": 19.41, "LDA": 23.33}, "barrier_from_the_lower_hollow_meV_per_A2": {"r²SCAN+rVV10": 1.639, "LDA": 2.001}, "barrier_from_the_higher_hollow_meV_per_cell": {"r²SCAN+rVV10": 16.93, "LDA": 22.09}, "largest_shear_stress_out_of_the_lower_hollow_MPa": {"r²SCAN+rVV10": 380.0, "optB86b-vdW": 392.0, "LDA": 466.0}}, "r²SCAN+rVV10_along_the_long_diagonal": {"shift_from_the_eclipsed_stacking_A": [0.0, 1.068, 2.135, 2.669, 3.203, 3.736, 4.27, 5.338], "energy_meV_per_cell": [80.7, 52.15, 0.0, 10.05, 16.9, 8.22, -2.48, 51.56], "spacing_A": [3.859, 3.542, 3.108, 3.18, 3.239, 3.177, 3.106, 3.538], "potential's_step_mV": [-356.6, -331.4, -277.1, -293.2, -319.7, -344.8, -358.5, -342.8]}, "r²SCAN+rVV10_structure_in_the_second_hollow": {"cell_A": [[3.2026, -1.849, 0.0], [3.2026, 1.849, 0.0], [0.0, 0.0, 25.0]], "fractional_positions": {"Se": "0.0000 0.0000 0.2863; 0.6667 0.6667 0.3919", "Pt": "0.3333 0.3333 0.3392", "S": "0.3333 0.3333 0.5162; 0.3333 0.3333 0.7129", "Ga": "0.0000 0.0000 0.5573", "In": "0.0000 0.0000 0.6620"}}, "run_times": ["r²SCAN+rVV10 relaxation in VASP, 10 runs (3 to 4 atoms): 47 to 598 s each on 8 vCPUs (AMD EPYC, Intel Xeon).", "r²SCAN+rVV10 relaxation in VASP, 10 runs (4 to 7 atoms): 334 to 917 s each on 16 vCPUs (AMD EPYC).", "r²SCAN+rVV10 single point and bands in VASP, 2 runs (7 atoms): 254 to 266 s each on 32 vCPUs (AMD EPYC, Intel Xeon).", "r²SCAN+rVV10 single points in VASP, 2 runs (7 atoms): 658 to 861 s each on 16 vCPUs (AMD EPYC).", "rev-vdW-DF2 relaxation in VASP, 13 runs (3 to 7 atoms): 44 to 531 s each on 8 vCPUs (AMD EPYC, Intel Xeon).", "rev-vdW-DF2 relaxation in VASP, 5 runs (7 atoms): 210 to 530 s each on 16 vCPUs (AMD EPYC, Intel Xeon).", "rev-vdW-DF2 single point and bands in VASP, 2 runs (7 atoms): 172 to 253 s each on 16 vCPUs (AMD EPYC).", "rev-vdW-DF2 single point and bands with spin–orbit coupling in VASP, 2 runs (7 atoms): 534 to 543 s each on 32 vCPUs (AMD EPYC).", "rev-vdW-DF2 single points in VASP, 2 runs (7 atoms): 509 to 688 s each on 8 vCPUs (Intel Xeon).", "optB86b-vdW relaxation in VASP, 13 runs (3 to 7 atoms): 48 to 411 s each on 8 vCPUs (AMD EPYC, Intel Xeon).", "optB86b-vdW relaxation in VASP, 5 runs (7 atoms): 222 to 473 s each on 16 vCPUs (AMD EPYC).", "optB86b-vdW single point and bands in VASP, 2 runs (7 atoms): 259 to 300 s each on 16 vCPUs (AMD EPYC).", "optB86b-vdW single points in VASP, 2 runs (7 atoms): 591 to 639 s each on 8 vCPUs (AMD EPYC).", "LDA relaxation in VASP, 13 runs (3 to 7 atoms): 29 to 362 s each on 8 vCPUs (AMD EPYC, Intel Xeon).", "LDA relaxation in VASP, 5 runs (7 atoms): 300 to 519 s each on 16 vCPUs (AMD EPYC).", "LDA single point and bands in VASP, 2 runs (7 atoms): 198 to 357 s each on 16 vCPUs (AMD EPYC).", "LDA single points in VASP, 2 runs (7 atoms): 331 to 893 s each on 8 vCPUs (AMD EPYC).", "HSE06-D3(BJ) single point in VASP, 4 runs (7 atoms): 1,204 to 1,947 s each on 32 vCPUs (AMD EPYC, Intel Xeon).", "r²SCAN+rVV10 single points with spin in VASP, 2 runs (7 atoms): 423 to 459 s each on 16 vCPUs (Intel Xeon).", "r²SCAN+rVV10 single points of the layers, together and alone, in VASP, 2 runs (7 atoms): 335 to 347 s each on 16 vCPUs (AMD EPYC).", "r²SCAN+rVV10 relaxation in VASP (7 atoms): 602 s on 32 vCPUs (Intel Xeon)."]}